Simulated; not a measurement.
{"formula": "Rb2Ti(IO3)6", "space_group": "R-3", "property": "lattice thermal conductivity", "of": {"temperature_K": 300}, "method": {"name": "the phonons' Boltzmann equation with three-phonon, four-phonon and isotope scattering, and wave-like tunnelling between branches, on forces from r²SCAN", "program": "The DFT code, phono3py 4.13 and FourPhonon 1.3, with our own scripts for the force constants", "known_error": "In our test of r²SCAN near 300 K on 44 crystals that are bonded in three dimensions, it lay typically 13% above single crystals' measured values and 50% above polycrystals', and one in ten was off by a factor of 2."}, "notes": ["The conductivity is a mean over directions, for the perfect lattice as it is at 0 K, whether or not that survives to this temperature.", "The force constants were fitted to the forces in 52 randomly displaced supercells, with Born charges found by perturbation theory with r²SCAN.", "The strongest bonds set the cubic forces' share, which says little of a loosely held atom.", "The carriers' medians are weighted by the heat that each mode carries, and that of the free path needn't be the product of the other two. These medians follow whichever modes still carry the heat, so more scattering can raise them.", "Branches are counted from the lowest at each wavevector.", "The phonons' mesh has 375 wavevectors, and a listed mode's share of the heat is that of all its equivalent wavevectors together. The modes nearest Γ also stand for the longer waves that the mesh misses, so their shares, and those of the lowest frequencies, depend on the mesh.", "Tunnelling between branches is in the conductivity, and is left out of the shares of the heat and of the medians.", "An element's sites are numbered in the order in which the structure lists them.", "Wavevectors q are in the reciprocal axes of the conventional cell.", "The values leave out spin–orbit coupling.", "The remaining notes are on the crystal's structure and ground state.", "In a wide-gap oxide of Ti, V, Nb, Ta, Mo or W, the gap in r²SCAN is typically 0 to 15% below the measured edge of absorption, by our tests."], "values": {"conductivity_W_per_m_K": 1.2, "conductivity_by_axis_W_per_m_K": {"a": 1.1, "b": 1.1, "c": 1.2}, "isotopically_pure_conductivity_W_per_m_K": 1.2, "conductivity_in_100_nm_grains_W_per_m_K": 1.0, "conductivity_by_axis_within_one_100_nm_grain_W_per_m_K": {"a": 1.0, "b": 1.0, "c": 1.1}, "frequency_below_which_heat_is_carried_in_100_nm_grains_cm-1": {"50%": 40, "90%": 259}, "percent_of_heat_by_the_lowest_three_branches_in_100_nm_grains": 61, "lattice_thermal_diffusivity_mm2_per_s": 0.58, "isochoric_heat_capacity_MJ_per_m3_K": 2.02, "heat_carriers": {"median_free_path_nm": 12, "median_speed_km_per_s": 1.9, "median_lifetime_ps": 5.6, "percent_of_heat_capacity_that_carries_half_the_heat": 0.73}, "frequency_below_which_heat_is_carried_cm-1": {"50%": 35, "90%": 206}, "percent_of_heat_by_frequency_cm-1": {"0 to 50": 67, "50 to 100": 14, "100 to 150": 6, "150 to 200": 2, "200 to 250": 2, "250 to 300": 1, "300 to 350": 2, "350 to 400": 1, "over 400": 4}, "percent_of_heat_by_branch": {"1": 23, "2": 25, "3": 20, "4": 2, "5": 1, "6": 1, "7 to 81": 28}, "modes_that_carry_the_most_heat": [{"branch": 3, "at": "q = (1/5, 0, 0)", "equivalent_wavevectors": 6, "frequency_cm-1": 25, "speed_km_per_s": 3.5, "lifetime_ps": 13, "percent_of_heat": 5.6}, {"branch": 2, "at": "q = (1/5, 0, 0)", "equivalent_wavevectors": 6, "frequency_cm-1": 15, "speed_km_per_s": 2.2, "lifetime_ps": 23, "percent_of_heat": 4.0}, {"branch": 1, "at": "q = (1/5, 0, 0)", "equivalent_wavevectors": 6, "frequency_cm-1": 13, "speed_km_per_s": 1.9, "lifetime_ps": 28, "percent_of_heat": 3.6}, {"branch": 2, "at": "q = (0, 1/5, 1/5)", "equivalent_wavevectors": 6, "frequency_cm-1": 21, "speed_km_per_s": 2.4, "lifetime_ps": 18, "percent_of_heat": 3.0}, {"branch": 3, "at": "q = (1/5, 0, 1/5)", "equivalent_wavevectors": 6, "frequency_cm-1": 30, "speed_km_per_s": 3.2, "lifetime_ps": 9.4, "percent_of_heat": 2.9}, {"branch": 3, "at": "q = (0, 1/5, 1/5)", "equivalent_wavevectors": 6, "frequency_cm-1": 30, "speed_km_per_s": 3.2, "lifetime_ps": 8.8, "percent_of_heat": 2.6}, {"branch": 2, "at": "q = (1/5, 0, 1/5)", "equivalent_wavevectors": 6, "frequency_cm-1": 21, "speed_km_per_s": 2.3, "lifetime_ps": 16, "percent_of_heat": 2.5}, {"branch": 3, "at": "q = (0, 0, 1/5)", "equivalent_wavevectors": 2, "frequency_cm-1": 20, "speed_km_per_s": 3.5, "lifetime_ps": 19, "percent_of_heat": 2.4}], "heat_capacity_weighted_anharmonic_linewidth_percent_of_frequency": 3.3, "cubic_forces_at_classical_thermal_displacements_percent_of_harmonic": 16, "four_phonon_percent_of_heat_carrying_phonons_scattering": 12, "tunnelling_percent_of_conductivity": 31}, "structure": {"cell": {"a": 11.476, "c": 11.471}, "sites": [["Rb", "6c", 0, 0, 0.3316], ["Ti", "3a", 0, 0, 0], ["I", "18f", 0.0194, 0.4035, 0.7761], ["O", "18f", 0.0443, 0.5736, 0.3612], ["O", "18f", 0.0569, 0.1542, 0.1037], ["O", "18f", 0.0634, 0.5408, 0.1235]], "relaxed_in": "r²SCAN", "starting_structure": "a measured one from the Crystallography Open Database"}, "ground_state": {"method": "r²SCAN", "program": "dft", "energy_above_hull_meV_per_atom": 0, "magnetic_order": "none"}, "notes_on_the_results": {"notes": ["The conductivity would be 10% higher without four-phonon scattering, and unchanged in the relaxation-time approximation.", "Our own correction for the longest sound waves, which phono3py's mesh samples poorly, gives 10% of the conductivity.", "The grains' walls are taken to scatter every phonon. The conductivity in grains includes 0.37 W/(m K) of tunnelling, which was calculated again with the walls' scattering added to the modes' widths. The values by axis within one grain include tunnelling.", "Tunnelling isn't calculated again for the mean values without four-phonon scattering and with one isotope of each element, but is held at 0.37 W/(m K).", "By the fitted force constants, the lowest optical mode at Γ is 52 cm⁻¹, moving the atoms mostly perpendicular to c, with 69% of its kinetic energy on I and 31% on O (22% on O2); and the lowest mode of the waves that double the cell, at q = (1/2, 0, 1/2), is 39 cm⁻¹, with 56% of its kinetic energy on I and 37% on O (15% on O3 and 13% on O2). Under 40 cm⁻¹ the fit can be off by tens of cm⁻¹, and can hide a weak instability. A mode can be low because its atoms are heavy, so these shares needn't show which atom is held most loosely.", "A separate calculation of its harmonic spectrum, by frozen waves, found no imaginary mode at its own wavevectors."]}, "run_times": {"this_property": ["Drawing of randomly displaced supercells: 2 s on 4 vCPUs (AMD EPYC).", "r²SCAN single point, 56 runs: from 11 s (81 atoms, 4 k-points) to 64 s (135 atoms, 2×2×2 k-mesh) on 16 vCPUs (AMD EPYC), summing to 22 min.", "r²SCAN DFPT permittivity and Born charges with their ground state (27 atoms, 3×3×3 k-mesh, further k-points of its own for the field's response): 21 s on 16 vCPUs (AMD EPYC).", "phono3py and FourPhonon, phonon Boltzmann transport with three-phonon scattering and randomly sampled four-phonon processes, after a fit of force constants to given forces (27 atoms, 375 three-phonon q-points): 8.2 min on 16 vCPUs (AMD EPYC).", "Together these used 8.1 vCPU-hours."]}}